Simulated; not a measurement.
{"material": "amorphous Si₄₈Y₄₁La₁₁ oxynitride with 17% N", "family": "silicate, aluminate and oxynitride glasses", "design": {"Al": 0, "Mg": 0, "Sr": 0, "La": 11, "Y": 41, "Sc": 0, "Ta": 0, "Ti": 0, "nitrogen": 17}, "nominal_atomic_percent": {"Si": 18.43, "Y": 15.75, "La": 4.22, "O": 51.12, "N": 10.47}, "method": "A learned potential (a NEP fitted to r²SCAN) cooled 16 melts of about 401 atoms from 3813 K at 7 K/ps in LAMMPS. Anions were kept from pairing in the melts, and any percentage of N in the name is of the anions. The densities and neighbours are the potential's, at 300 K, over the 16 that stayed amorphous. The mean coordination counts the anions around a cation, which lie within 3.2 Å of La, 2.1 Å of Si and 3 Å of Y, or 0.1 Å more for nitrogen. The neighbours are counted in the same way. The rest are means over small cells, which the potential quenched faster. r²SCAN in the DFT code relaxed the atoms without spin, in a cell whose volume the potential had set, and HSE06 was run on the result. A gap lies between a cell's highest filled and lowest empty levels at Γ, so tail and defect states count. The formation energy is from the elements' crystals and O₂ and N₂ molecules, with no correction. The quench is many orders of magnitude faster than any real melt's, and the glass has no hydrogen or pores, so a deposited film may be denser or lighter. This composition may crystallise, unmix or lose nitrogen when it is really melted.", "check_against_measurements": {"summary": "This method's density was compared with 56 measurements on bulk silicate, aluminate and oxynitride glasses, of which 23 were new after the potential's last refit. It was 4% low on average and 11% low at worst, in the only glass with Ta, and a change between two glasses was off by 3.7% (root mean square). Only one glass had Ti, and every one with nitrogen also had Mg, Sr, Sc, Y or La. The number density is the same quantity over the known mean mass, so it has the same errors. No deposited film was compared, and nor was any gap, formation energy or coordination number.", "properties": {"density": {"bar": "met", "least_change_taken_as_resolved": "8%"}, "number density": {"bar": "met", "least_change_taken_as_resolved": "8%"}}}, "density_g_per_cm3": {"mean": 4.238, "standard_error": 0.01}, "atoms_per_nm3": {"mean": 73.588, "standard_error": 0.184}, "mean_coordination": {"mean": 5.427, "standard_error": 0.016}, "formation_energy_ev_per_atom": {"mean": -3.047, "standard_error": 0.005}, "r2scan_gap_ev": {"mean": 3.607, "standard_error": 0.065}, "hse06_gap_ev": {"mean": 4.55, "standard_error": 0.071}, "each_glass_density_g_per_cm3": [4.205, 4.193, 4.293, 4.3, 4.292, 4.248, 4.251, 4.178, 4.187, 4.246, 4.28, 4.208, 4.202, 4.224, 4.218, 4.288], "neighbours": {"La": {"O": {"number": 6.343, "distance_angstrom": 2.584}, "N": {"number": 0.982, "distance_angstrom": 2.702}}, "Si": {"O": {"number": 2.845, "distance_angstrom": 1.648}, "N": {"number": 1.156, "distance_angstrom": 1.714}}, "Y": {"O": {"number": 5.695, "distance_angstrom": 2.367}, "N": {"number": 0.894, "distance_angstrom": 2.49}}}, "small_cells": {"asked": 6, "relaxed": 6, "with_hse06": 6, "whose_relaxation_ended_early": 0, "with_crystalline_order": 0}, "run_times": ["a learned potential's quench at 7 K/ps in LAMMPS, 4 melts to a run, 4 runs (401 atoms): 3,026 to 5,738 s each on 4 vCPUs (AMD EPYC, Intel Xeon).", "a learned potential's quench of 6 small cells in LAMMPS (81 atoms): 367 s on 4 vCPUs (AMD EPYC).", "r²SCAN relaxation, 6 runs (81 to 83 atoms): 29 to 76 s each on 16 vCPUs (AMD EPYC).", "r²SCAN single point, 6 runs (81 to 83 atoms): 6 to 9 s each on 16 vCPUs (AMD EPYC).", "HSE06 single point, 6 runs (81 to 83 atoms): 13 to 23 s each on 16 vCPUs (AMD EPYC, Intel Xeon)."]}